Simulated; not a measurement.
{"formula": "K2TiF5", "space_group": "Pnma", "property": "dielectric response", "method": {"name": "r²SCAN+U (U = 1.4 eV on Ti) finite displacements for the vibrations and the Born charges, by forces and Berry phases, and HSE06 perturbation theory for the electronic permittivity, at 0 K, in its magnetic order", "program": "dft", "known_error": "In our tests of this method on magnetic insulators in which HSE06 gave a value, most of them with a U, the electronic permittivity was typically 5% from the measured one (12 crystals, whose mean errors reached 10%), and the static one typically 7% (15, many measured at room temperature, whose mean errors reached 21%)."}, "notes": ["Perturbation theory here doesn't take r²SCAN with spin, so the electronic permittivity is HSE06's, on the same structure.", "The indices and the reflectance, at normal incidence, hold well below the gap and above the vibrations, and the polarisability is by Clausius and Mossotti's relation. A single permittivity is a mean over directions, and the single index and the reflectance follow from the mean electronic permittivity. The principal indices are listed lowest first, and the birefringence is their spread.", "Tensors have x along a and y in the plane of a and b, and a Born tensor is that of the atom at its site's listed position, with a row for each direction of the field. An element's sites are numbered in the structure's order.", "The listed frequencies are harmonic, at Γ and transverse, with each degenerate set given once. Stability away from Γ wasn't calculated.", "The remaining notes are on the crystal's structure and ground state.", "In our tests on five chlorides and bromides, the gap in r²SCAN with a U was up to 1.5 eV too narrow. We have tested no fluoride, whose gap may be several eV too narrow.", "r²SCAN+U can choose the wrong magnetic order, or give one to a crystal that really has none.", "A U can give moments to a compound with one d electron that really has none, as it does the metal SrVO₃, and VO₂, whose ions really pair."], "caution": "The crystal's structure or ground state is in some doubt; see the notes after the results.", "values": {"static_permittivity": 7.58, "electronic_permittivity": 2.09, "ionic_permittivity": 5.49, "refractive_index": 1.45, "principal_refractive_indices": [1.442, 1.443, 1.453], "birefringence": 0.011, "reflectance_below_the_gap": 0.033, "electronic_polarisability_Å3_per_formula_unit": 7.72, "static_permittivity_tensor": [[6.82, 0, 0], [0, 8.11, 0], [0, 0, 7.8]], "electronic_permittivity_tensor": [[2.11, 0, 0], [0, 2.08, 0], [0, 0, 2.08]], "born_charges_e": [{"site": "K1", "mean": 1.2, "tensor": [[1.23, 0, 0.04], [0, 1.21, 0], [0.06, 0, 1.17]]}, {"site": "K2", "mean": 1.21, "tensor": [[1.21, 0, -0.01], [0, 1.21, 0], [-0.03, 0, 1.22]]}, {"site": "Ti", "mean": 3.26, "tensor": [[3.44, -0.16, 0.08], [-0.03, 3.16, -0.24], [0.16, -0.18, 3.18]]}, {"site": "F1", "mean": -1.15, "tensor": [[-0.83, 0, 0], [0, -1.96, 0], [-0.02, 0, -0.65]]}, {"site": "F2", "mean": -1.12, "tensor": [[-0.96, -0.03, 0.28], [-0.06, -0.89, 0.08], [0.25, 0.04, -1.51]]}, {"site": "F3", "mean": -1.15, "tensor": [[-1.56, 0.2, 0.34], [0.26, -0.92, -0.14], [0.37, -0.11, -0.95]]}], "infrared_active_frequencies_cm-1": [63, 84, 87, 103, 107, 116, 118, 118, 123, 123, 134, 134, 139, 150, 164, 172, 180, 189, 193, 202, 208, 213, 221, 224, 227, 253, 266, 273, 273, 284, 425, 436, 465, 472, 478, 503, 523, 543, 585], "permittivity_that_each_adds": [0.16, 0.58, 0.07, 0.0, 0.08, 0.64, 1.23, 0.0, 0.09, 0.24, 0.79, 0.01, 0.02, 0.01, 0.09, 0.12, 0.0, 0.01, 0.0, 0.0, 0.0, 0.15, 0.0, 0.03, 0.01, 0.28, 0.01, 0.02, 0.0, 0.01, 0.02, 0.03, 0.14, 0.24, 0.08, 0.19, 0.01, 0.03, 0.06], "other_optical_frequencies_cm-1": [51, 70, 70, 76, 77, 87, 91, 92, 94, 98, 100, 100, 103, 115, 119, 121, 123, 131, 136, 137, 141, 150, 152, 153, 158, 160, 172, 175, 177, 190, 192, 201, 205, 225, 226, 232, 235, 249, 253, 284, 288, 388, 399, 400, 427, 438, 445, 458, 473, 516, 520, 521, 549, 551], "highest_polar_longitudinal_frequency_cm-1": 640}, "structure": {"cell": {"a": 5.969, "b": 7.561, "c": 10.755}, "sites": [["K", "4c", 0.0146, 0.25, 0.3598], ["K", "4c", 0.418, 0.25, 0.7963], ["Ti", "4a", 0, 0, 0], ["F", "4c", 0.1253, 0.25, 0.9893], ["F", "8d", 0.1239, 0.5285, 0.8283], ["F", "8d", 0.2175, 0.0668, 0.5692]], "relaxed_in": "r²SCAN+U (U = 1.4 eV on Ti)", "starting_structure": "a calculated one from the Materials Project"}, "ground_state": {"method": "r²SCAN+U", "program": "dft", "energy_above_hull_meV_per_atom": 10, "magnetic_order": "ferromagnetic", "kind_of_order_is_decided_in_this_method": false}, "notes_on_the_results": {"notes": ["Of the 5.49 that the ions add to the mean permittivity, 1.23 comes from the vibration at 118 cm⁻¹ (kinetic energy 55% K and 37% F), 0.79 from that at 134 cm⁻¹ (57% K and 35% F) and 0.64 from that at 116 cm⁻¹ (42% F, 39% K and 20% Ti). The lowest vibration that adds 0.1 or more is at 63 cm⁻¹ (56% F, 28% Ti and 15% K), and adds 0.16. The polar vibrations' mean frequency, weighted by what each adds and taken over inverse squares, is 123 cm⁻¹.", "The lowest optical vibration's kinetic energy is 54% F, 26% K and 20% Ti, and the highest one's 54% F and 46% Ti.", "The structure's symmetry forbids piezoelectricity.", "For comparison, the crystal was relaxed again and calculated wholly in PBEsol, with a U of 4 eV on Ti. Its volume there is 1.0% larger. Its gap on the k-mesh is then 3.09 eV. That gives a mean electronic permittivity of 2.22 and a static one of 9.29, with the lowest vibration at 35 cm⁻¹. That relaxation, and any run in PBEsol with phonons or Berry phases, count in this record's times, but not in its values.", "The remaining notes are on the crystal's structure and ground state.", "The magnetic order is undecided, since the lowest states are too close to rank with confidence."]}, "run_times": {"this_property": ["r²SCAN+U finite-difference Γ-point phonons with their ground state (32 atoms, 36 k-points, spin-polarised): 24 min on 16 vCPUs (Intel Xeon).", "r²SCAN+U single point with Berry-phase polarisation, 28 runs (32 atoms, 60 k-points, spin-polarised): 30 s to 1.8 min each on 16 vCPUs, summing to 31 min.", "HSE06 single point (32 atoms, 12 k-points, spin-polarised): 7.1 min on 16 vCPUs (Intel Xeon).", "HSE06 DFPT permittivity and Born charges with their ground state (32 atoms, 12 k-points, further k-points of its own for the field's response, spin-polarised): 8.4 min on 32 vCPUs (Intel Xeon).", "PBEsol+U single point, 2 runs (32 atoms, 24 k-points, spin-polarised): 29 to 31 s each on 4 vCPUs (AMD EPYC).", "PBEsol+U single point (32 atoms, 80 k-points, spin-polarised): 25 s on 16 vCPUs (AMD EPYC).", "PBEsol+U search for the lowest filling of the orbitals (32 atoms, 8 k-points, spin-polarised, light settings): 6.9 min on 4 vCPUs (AMD EPYC).", "PBEsol+U relaxation (32 atoms, 24 k-points, spin-polarised, 6 steps): 24 s on 16 vCPUs (AMD EPYC).", "PBEsol+U single point with band energies, 2 runs (32 atoms, 80 k-points, spin-polarised): 21 s (bands at 4 k-points) and 47 s (bands at 57 k-points) on 16 vCPUs (AMD EPYC).", "PBEsol+U DFPT Γ-point phonons, permittivity and Born charges with their ground state (32 atoms, 24 k-points, spin-polarised): 28 min on 16 vCPUs (Intel Xeon).", "Together these used 29 vCPU-hours."]}}